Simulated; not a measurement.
{"material": "amorphous LuTaO₄ on Ge", "family": "amorphous insulators on silicon, germanium and other cubic channels", "design": {"channel": "Ge", "host": "Lu", "guest": "Ta", "share": 0.5, "nitrogen": 0}, "what": "one periodic stack of amorphous LuTaO₄ and Ge(001), with two interfaces", "formula": "Lu20Ta20Ge88O96", "method": "A stack is periodic, with two abrupt interfaces on Ge(001), and has no native oxide, interlayer, hydrogen or fixed charge. The insulator has just enough extra anions to take the electrons of the faces' cut bonds. The insulator was melted and quenched between the faces by the learned potential PET-MAD, with every mass set to 25 u, under restraints that keep the channel whole, its back bonds free of anions, the anions apart and the film unpolarised. Then r²SCAN relaxed it for up to about eight steps at one k-point, with the channel's inner planes held, and lined up the two sides by the potentials at their atoms. The insulator's edges are medians over 6 cells of the glass alone, which PET-MAD quenched and r²SCAN relaxed. They are from PBE0 with 1/ε∞ of exact exchange, in one snapshot of PET-MAD's zero-point and 300 K vibrations. The channel's edges are HSE06's at r²SCAN's lattice, with the valence edge raised as spin–orbit coupling raises r²SCAN's. The code is our DFT code, but for the channel's lattice and spin–orbit shift and the glass's ε∞, which are VASP's.", "check_against_measurements": {"summary": "This method failed its check, against internal photoemission from one group on 12 channels and photoemission from seven groups on silicon. Between channels, a change in the insulator's conduction edge over the channel's valence edge was 0.68 eV off (root mean square), where 0.5 was allowed and predicting no change gives 0.70. A change of insulator was 0.69 eV off for electrons, against 0.64, and 0.87 for holes, against 0.92. Without silica, both were about twice as far off as predicting no change. Against internal photoemission, the conduction edges of insulators other than silica lay 0.5 eV too low on silicon, on average, and 0.5 eV too high on germanium. Barriers for holes were 0.7 eV too high on average, and Al₂O₃'s and HfO₂'s on silicon 0.9 to 2.3 eV too high. Nine of the alloy channels weren't compared, SiGe among them. The channel's gap, which the barrier for electrons subtracts, is unchecked, as are the density, the permittivity and the bonds.", "properties": {}}, "caveats": ["The potential feels no long-range field, and it sets where the ions near the interface end up, and so the interface's dipole. Melting eight pairs again in r²SCAN moved their mean barriers by up to 0.7 eV, and the standard errors leave that out.", "A stack has a gap if r²SCAN gives it over 0.3 eV at its one k-point. The others are averaged in, and the mean is unsound if they are the majority.", "By our own rule, a cell is partly crystallised if its cations' strongest Bragg peak is over half a perfect crystal's. Glassy ones have 0.15 to 0.4 of it, and some lie between.", "The hybrid's gaps of these glasses can miss those of real films by about 2 eV either way. Silica's is 9.9 eV against a measured 8.9 (Afanas'ev and Stesmans, 2000)."], "this_stack": {"electron_barrier_ev": 2.602, "hole_barrier_ev": 2.75, "r2scan_gap_at_one_k_point_ev": 0.336}, "mean_of_all_stacks": {"electron_barrier_ev": 2.409, "hole_barrier_ev": 2.942, "percent_with_a_gap": 100.0}, "partly_crystallised": false, "strongest_bragg_peak_of_the_cations": 0.269, "mean_atom_of_the_channel_faces": {"bonds_to_insulator_anions": 2.0, "bonds_to_insulator_cations": 0.0, "bonds_along_the_face": 0.0, "share_with_under_four_bonds": 0.062}, "largest_force_left_ev_angstrom": 0.112, "quench_ps": 13.8, "structure_from_learned_potential": {"lattice_angstrom": [[11.361, 0.0, 0.0], [0.0, 11.361, 0.0], [0.0, 0.0, 30.654]], "sites_fractional": [["Ge", 0.0456, 0.0326, 0.4671], ["Ge", 0.2436, 0.2698, 0.4656], ["Ge", 0.0195, 0.5144, 0.4669], ["Ge", 0.2393, 0.7385, 0.4613], ["Ge", 0.5446, 0.0403, 0.4731], ["Ge", 0.7383, 0.2564, 0.4547], ["Ge", 0.4482, 0.4432, 0.4561], ["Ge", 0.7284, 0.7505, 0.4731], ["Ge", 0.122, 0.3814, 0.4146], ["Ge", 0.3838, 0.1343, 0.4241], ["Ge", 0.1262, 0.8811, 0.4172], ["Ge", 0.383, 0.6239, 0.4172], ["Ge", 0.6136, 0.3779, 0.4103], ["Ge", 0.8832, 0.1245, 0.4207], ["Ge", 0.6255, 0.8843, 0.4212], ["Ge", 0.8661, 0.6255, 0.4248], ["Ge", 0.9991, 0.2496, 0.3714], ["Ge", 0.2583, 0.0047, 0.3737], ["Ge", 0.9946, 0.7499, 0.3742], ["Ge", 0.2518, 0.5055, 0.3702], ["Ge", 0.4959, 0.2448, 0.3688], ["Ge", 0.7561, 0.0006, 0.3731], ["Ge", 0.5036, 0.7565, 0.3725], ["Ge", 0.7524, 0.5038, 0.372], ["Ge", 0.125, 0.125, 0.3243], ["Ge", 0.375, 0.375, 0.3243], ["Ge", 0.125, 0.625, 0.3243], ["Ge", 0.375, 0.875, 0.3243], ["Ge", 0.625, 0.125, 0.3243], ["Ge", 0.875, 0.375, 0.3243], ["Ge", 0.625, 0.625, 0.3243], ["Ge", 0.875, 0.875, 0.3243], ["Ge", 0.0, 0.0, 0.278], ["Ge", 0.25, 0.25, 0.278], ["Ge", 0.0, 0.5, 0.278], ["Ge", 0.25, 0.75, 0.278], ["Ge", 0.5, 0.0, 0.278], ["Ge", 0.75, 0.25, 0.278], ["Ge", 0.5, 0.5, 0.278], ["Ge", 0.75, 0.75, 0.278], ["Ge", 0.125, 0.375, 0.2316], ["Ge", 0.375, 0.125, 0.2316], ["Ge", 0.125, 0.875, 0.2316], ["Ge", 0.375, 0.625, 0.2316], ["Ge", 0.625, 0.375, 0.2316], ["Ge", 0.875, 0.125, 0.2316], ["Ge", 0.625, 0.875, 0.2316], ["Ge", 0.875, 0.625, 0.2316], ["Ge", 0.0, 0.25, 0.1853], ["Ge", 0.25, 0.0, 0.1853], ["Ge", 0.0, 0.75, 0.1853], ["Ge", 0.25, 0.5, 0.1853], ["Ge", 0.5, 0.25, 0.1853], ["Ge", 0.75, 0.0, 0.1853], ["Ge", 0.5, 0.75, 0.1853], ["Ge", 0.75, 0.5, 0.1853], ["Ge", 0.125, 0.125, 0.139], ["Ge", 0.375, 0.375, 0.139], ["Ge", 0.125, 0.625, 0.139], ["Ge", 0.375, 0.875, 0.139], ["Ge", 0.625, 0.125, 0.139], ["Ge", 0.875, 0.375, 0.139], ["Ge", 0.625, 0.625, 0.139], ["Ge", 0.875, 0.875, 0.139], ["Ge", 0.0024, 0.9925, 0.0941], ["Ge", 0.2517, 0.254, 0.09], ["Ge", 0.9985, 0.5021, 0.0916], ["Ge", 0.2515, 0.7537, 0.0918], ["Ge", 0.4921, 0.003, 0.0925], ["Ge", 0.7511, 0.2489, 0.0918], ["Ge", 0.507, 0.4932, 0.0921], ["Ge", 0.7541, 0.7511, 0.092], ["Ge", 0.125, 0.3831, 0.0444], ["Ge", 0.3721, 0.1239, 0.0416], ["Ge", 0.1116, 0.8629, 0.0448], ["Ge", 0.3876, 0.628, 0.0497], ["Ge", 0.6308, 0.372, 0.0424], ["Ge", 0.8712, 0.1109, 0.05], ["Ge", 0.6226, 0.8778, 0.0506], ["Ge", 0.8797, 0.6287, 0.043], ["Ge", 0.9979, 0.2371, 0.0087], ["Ge", 0.2019, 0.0281, 0.0024], ["Ge", 0.0322, 0.7015, 0.9894], ["Ge", 0.253, 0.5264, 0.0027], ["Ge", 0.5259, 0.2238, 0.9962], ["Ge", 0.7268, 0.0061, 0.0016], ["Ge", 0.5254, 0.7384, 0.003], ["Ge", 0.7355, 0.5235, 0.9966], ["O", 0.3905, 0.9742, 0.877], ["O", 0.6486, 0.5829, 0.7301], ["O", 0.0375, 0.9655, 0.5185], ["Ta", 0.256, 0.6404, 0.7277], ["Ta", 0.7948, 0.9598, 0.7301], ["O", 0.7781, 0.4918, 0.9426], ["O", 0.5151, 0.4405, 0.7849], ["O", 0.6904, 0.0812, 0.7257], ["O", 0.7872, 0.4961, 0.8623], ["O", 0.8319, 0.7022, 0.8999], ["O", 0.4157, 0.0975, 0.6396], ["Lu", 0.6993, 0.8383, 0.5682], ["O", 0.4764, 0.3601, 0.5932], ["O", 0.0142, 0.4864, 0.5232], ["Ta", 0.3684, 0.1073, 0.8166], ["Ta", 0.5487, 0.5874, 0.5559], ["Ta", 0.4623, 0.8294, 0.8977], ["O", 0.6357, 0.8532, 0.7812], ["Ta", 0.0012, 0.1742, 0.6844], ["O", 0.3114, 0.1986, 0.7729], ["O", 0.2885, 0.8054, 0.7111], ["O", 0.0184, 0.9089, 0.602], ["O", 0.2152, 0.1047, 0.856], ["O", 0.089, 0.348, 0.6844], ["Ta", 0.448, 0.9123, 0.651], ["O", 0.7686, 0.0152, 0.5746], ["Lu", 0.9441, 0.0617, 0.5702], ["O", 0.8419, 0.6743, 0.8025], ["O", 0.1886, 0.5055, 0.7609], ["O", 0.7158, 0.2723, 0.5712], ["Ta", 0.1002, 0.265, 0.8679], ["O", 0.9682, 0.2237, 0.5385], ["O", 0.0236, 0.8071, 0.6808], ["O", 0.1742, 0.0694, 0.6869], ["Ta", 0.2511, 0.1063, 0.6317], ["Ta", 0.7337, 0.791, 0.8228], ["O", 0.2651, 0.7931, 0.8884], ["Ta", 0.5376, 0.4517, 0.7211], ["O", 0.3884, 0.5785, 0.5784], ["O", 0.4639, 0.9888, 0.7062], ["O", 0.6033, 0.4861, 0.6567], ["Lu", 0.8608, 0.3747, 0.5464], ["O", 0.2197, 0.2958, 0.9106], ["O", 0.6698, 0.2244, 0.8875], ["Ta", 0.8827, 0.8918, 0.9202], ["O", 0.6133, 0.8362, 0.8765], ["O", 0.0269, 0.2159, 0.7447], ["Ta", 0.0629, 0.4736, 0.6446], ["O", 0.896, 0.289, 0.9716], ["O", 0.3077, 0.4956, 0.9493], ["O", 0.6466, 0.1592, 0.4884], ["O", 0.9823, 0.368, 0.8915], ["O", 0.0481, 0.9295, 0.877], ["O", 0.4006, 0.5536, 0.7038], ["O", 0.1326, 0.335, 0.8178], ["Lu", 0.1279, 0.2821, 0.5685], ["O", 0.1066, 0.7036, 0.5875], ["O", 0.184, 0.4627, 0.5991], ["O", 0.0073, 0.8184, 0.9519], ["Lu", 0.6469, 0.5896, 0.8996], ["Lu", 0.178, 0.8887, 0.5641], ["O", 0.9763, 0.1505, 0.861], ["Ta", 0.3696, 0.3711, 0.9048], ["O", 0.8089, 0.8322, 0.5097], ["Lu", 0.2064, 0.5863, 0.5472], ["O", 0.8601, 0.8853, 0.7828], ["O", 0.7601, 0.8873, 0.9634], ["O", 0.0423, 0.1579, 0.6236], ["Lu", 0.8249, 0.271, 0.7522], ["O", 0.3717, 0.6787, 0.7769], ["Lu", 0.3509, 0.4508, 0.6382], ["O", 0.2291, 0.9839, 0.9469], ["O", 0.5333, 0.1491, 0.8096], ["O", 0.017, 0.5814, 0.9462], ["O", 0.8155, 0.7584, 0.6156], ["O", 0.5285, 0.9919, 0.5266], ["O", 0.4059, 0.2555, 0.861], ["O", 0.6456, 0.3238, 0.7254], ["Lu", 0.0201, 0.5811, 0.7867], ["O", 0.8259, 0.9115, 0.8596], ["O", 0.9749, 0.3879, 0.6041], ["O", 0.9342, 0.019, 0.7029], ["Lu", 0.6139, 0.1061, 0.5762], ["Ta", 0.9153, 0.5503, 0.8957], ["Lu", 0.4386, 0.5697, 0.8256], ["Ta", 0.9477, 0.0065, 0.8199], ["O", 0.6212, 0.2087, 0.6409], ["O", 0.1592, 0.1364, 0.4773], ["O", 0.3646, 0.9615, 0.791], ["O", 0.0456, 0.5919, 0.8591], ["O", 0.1961, 0.5679, 0.6732], ["O", 0.5326, 0.4353, 0.8773], ["O", 0.7455, 0.8382, 0.6969], ["Ta", 0.5862, 0.2853, 0.8424], ["O", 0.4566, 0.6656, 0.8898], ["O", 0.9527, 0.5929, 0.6526], ["O", 0.429, 0.3341, 0.6934], ["O", 0.6284, 0.6486, 0.8303], ["O", 0.5078, 0.7762, 0.6801], ["O", 0.8885, 0.0494, 0.9312], ["Lu", 0.6676, 0.6829, 0.6651], ["O", 0.8593, 0.2449, 0.6827], ["O", 0.0776, 0.9793, 0.7874], ["O", 0.4581, 0.2989, 0.9521], ["O", 0.3013, 0.4945, 0.8671], ["Lu", 0.4587, 0.8377, 0.7496], ["Lu", 0.8457, 0.2262, 0.9108], ["Ta", 0.6245, 0.3593, 0.614], ["O", 0.2393, 0.3428, 0.5161], ["O", 0.1152, 0.7162, 0.7539], ["Lu", 0.1809, 0.3194, 0.7494], ["O", 0.6342, 0.118, 0.9767], ["O", 0.2048, 0.0819, 0.573], ["O", 0.1892, 0.6664, 0.9823], ["Lu", 0.1994, 0.6174, 0.9058], ["O", 0.147, 0.6134, 0.4763], ["O", 0.6203, 0.7041, 0.5157], ["Lu", 0.7343, 0.518, 0.7907], ["Ta", 0.9801, 0.7587, 0.627], ["O", 0.5879, 0.7022, 0.5999], ["O", 0.2975, 0.9092, 0.6222], ["O", 0.2579, 0.268, 0.6271], ["Lu", 0.5336, 0.1702, 0.699], ["O", 0.4703, 0.829, 0.9589], ["O", 0.5064, 0.4985, 0.5052], ["O", 0.6806, 0.4935, 0.573], ["O", 0.7135, 0.3277, 0.8085], ["O", 0.5726, 0.9407, 0.6137], ["Lu", 0.1281, 0.902, 0.7244], ["O", 0.1078, 0.1437, 0.9849], ["O", 0.8128, 0.3702, 0.4806], ["Ta", 0.2102, 0.9548, 0.8889], ["O", 0.2645, 0.7701, 0.5175], ["O", 0.8971, 0.4496, 0.7666], ["O", 0.8538, 0.1087, 0.7893], ["O", 0.6187, 0.6296, 0.9753]]}, "structure_after_r2scan": {"lattice_angstrom": [[11.361, 0.0, 0.0], [0.0, 11.361, 0.0], [0.0, 0.0, 30.654]], "sites_fractional": [["Ge", 0.0306, 0.0169, 0.4665], ["Ge", 0.2289, 0.2506, 0.4637], ["Ge", 0.0075, 0.4996, 0.4653], ["Ge", 0.2294, 0.7262, 0.4588], ["Ge", 0.54, 0.0504, 0.4735], ["Ge", 0.743, 0.2583, 0.4508], ["Ge", 0.4557, 0.4221, 0.4631], ["Ge", 0.717, 0.741, 0.4768], ["Ge", 0.119, 0.3749, 0.4129], ["Ge", 0.3801, 0.1334, 0.4218], ["Ge", 0.1215, 0.8736, 0.4155], ["Ge", 0.3904, 0.6137, 0.422], ["Ge", 0.6138, 0.3809, 0.4088], ["Ge", 0.8805, 0.1191, 0.4182], ["Ge", 0.619, 0.8808, 0.4232], ["Ge", 0.8593, 0.6228, 0.4245], ["Ge", 0.9971, 0.2453, 0.3702], ["Ge", 0.2548, 0.0011, 0.3733], ["Ge", 0.9906, 0.7455, 0.3735], ["Ge", 0.254, 0.5042, 0.3721], ["Ge", 0.4961, 0.2457, 0.3684], ["Ge", 0.7503, 0.9955, 0.3735], ["Ge", 0.4982, 0.7518, 0.3738], ["Ge", 0.7512, 0.5026, 0.3706], ["Ge", 0.125, 0.125, 0.3243], ["Ge", 0.375, 0.375, 0.3243], ["Ge", 0.125, 0.625, 0.3243], ["Ge", 0.375, 0.875, 0.3243], ["Ge", 0.625, 0.125, 0.3243], ["Ge", 0.875, 0.375, 0.3243], ["Ge", 0.625, 0.625, 0.3243], ["Ge", 0.875, 0.875, 0.3243], ["Ge", 0.0, 0.0, 0.278], ["Ge", 0.25, 0.25, 0.278], ["Ge", 0.0, 0.5, 0.278], ["Ge", 0.25, 0.75, 0.278], ["Ge", 0.5, 0.0, 0.278], ["Ge", 0.75, 0.25, 0.278], ["Ge", 0.5, 0.5, 0.278], ["Ge", 0.75, 0.75, 0.278], ["Ge", 0.125, 0.375, 0.2316], ["Ge", 0.375, 0.125, 0.2316], ["Ge", 0.125, 0.875, 0.2316], ["Ge", 0.375, 0.625, 0.2316], ["Ge", 0.625, 0.375, 0.2316], ["Ge", 0.875, 0.125, 0.2316], ["Ge", 0.625, 0.875, 0.2316], ["Ge", 0.875, 0.625, 0.2316], ["Ge", 0.0, 0.25, 0.1853], ["Ge", 0.25, 0.0, 0.1853], ["Ge", 0.0, 0.75, 0.1853], ["Ge", 0.25, 0.5, 0.1853], ["Ge", 0.5, 0.25, 0.1853], ["Ge", 0.75, 0.0, 0.1853], ["Ge", 0.5, 0.75, 0.1853], ["Ge", 0.75, 0.5, 0.1853], ["Ge", 0.125, 0.125, 0.139], ["Ge", 0.375, 0.375, 0.139], ["Ge", 0.125, 0.625, 0.139], ["Ge", 0.375, 0.875, 0.139], ["Ge", 0.625, 0.125, 0.139], ["Ge", 0.875, 0.375, 0.139], ["Ge", 0.625, 0.625, 0.139], ["Ge", 0.875, 0.875, 0.139], ["Ge", 0.9995, 0.9935, 0.0932], ["Ge", 0.2502, 0.2549, 0.0906], ["Ge", 0.9989, 0.5022, 0.092], ["Ge", 0.2503, 0.7545, 0.092], ["Ge", 0.4921, 0.0023, 0.0928], ["Ge", 0.7492, 0.2509, 0.0921], ["Ge", 0.5057, 0.4949, 0.0921], ["Ge", 0.7556, 0.7508, 0.0924], ["Ge", 0.1232, 0.3831, 0.0439], ["Ge", 0.3701, 0.1246, 0.0427], ["Ge", 0.1124, 0.8637, 0.0441], ["Ge", 0.3849, 0.6279, 0.0488], ["Ge", 0.6288, 0.3737, 0.042], ["Ge", 0.8697, 0.1165, 0.0489], ["Ge", 0.6231, 0.8763, 0.0506], ["Ge", 0.8807, 0.6289, 0.0427], ["Ge", 0.9964, 0.2409, 0.0067], ["Ge", 0.2008, 0.0305, 0.0041], ["Ge", 0.0294, 0.7077, 0.9888], ["Ge", 0.2504, 0.5254, 0.0017], ["Ge", 0.5191, 0.2276, 0.9979], ["Ge", 0.72, 0.0137, 0.0029], ["Ge", 0.5261, 0.7356, 0.0033], ["Ge", 0.7373, 0.5234, 0.9974], ["O", 0.3908, 0.9785, 0.8816], ["O", 0.6458, 0.5566, 0.7374], ["O", 0.0171, 0.9551, 0.5183], ["Ta", 0.2784, 0.6217, 0.7227], ["Ta", 0.7876, 0.9295, 0.7354], ["O", 0.7813, 0.4975, 0.9433], ["O", 0.5168, 0.4131, 0.7893], ["O", 0.6766, 0.0359, 0.7182], ["O", 0.7884, 0.4757, 0.8657], ["O", 0.8235, 0.6985, 0.8919], ["O", 0.4074, 0.0617, 0.6418], ["Lu", 0.688, 0.8087, 0.5744], ["O", 0.4832, 0.4166, 0.5972], ["O", 0.0108, 0.4737, 0.5217], ["Ta", 0.3827, 0.0878, 0.821], ["Ta", 0.5356, 0.5619, 0.5554], ["Ta", 0.4645, 0.8265, 0.8972], ["O", 0.6644, 0.8487, 0.7834], ["Ta", 0.9978, 0.1335, 0.6862], ["O", 0.3176, 0.1639, 0.7749], ["O", 0.3004, 0.7887, 0.7038], ["O", 0.997, 0.8893, 0.6011], ["O", 0.2165, 0.1005, 0.8554], ["O", 0.125, 0.3485, 0.6811], ["Ta", 0.4262, 0.8824, 0.6566], ["O", 0.7481, 0.9874, 0.5808], ["Lu", 0.921, 0.0456, 0.5721], ["O", 0.86, 0.6553, 0.8075], ["O", 0.2211, 0.4831, 0.7556], ["O", 0.7198, 0.2425, 0.5786], ["Ta", 0.1047, 0.263, 0.8613], ["O", 0.9639, 0.2045, 0.5403], ["O", 0.0316, 0.7897, 0.6803], ["O", 0.1711, 0.0448, 0.6876], ["Ta", 0.2408, 0.0743, 0.6301], ["Ta", 0.7574, 0.7753, 0.828], ["O", 0.2654, 0.7937, 0.8876], ["Ta", 0.5438, 0.4231, 0.7256], ["O", 0.3768, 0.5881, 0.5508], ["O", 0.4487, 0.9666, 0.7101], ["O", 0.6423, 0.4492, 0.666], ["Lu", 0.8561, 0.3578, 0.5482], ["O", 0.2196, 0.292, 0.9062], ["O", 0.6706, 0.227, 0.8885], ["Ta", 0.8861, 0.9166, 0.9205], ["O", 0.6142, 0.8325, 0.8761], ["O", 0.0381, 0.205, 0.7401], ["Ta", 0.072, 0.4633, 0.6421], ["O", 0.9021, 0.2974, 0.9679], ["O", 0.3024, 0.4903, 0.9484], ["O", 0.6512, 0.1599, 0.4818], ["O", 0.9938, 0.3705, 0.8863], ["O", 0.0482, 0.9343, 0.8764], ["O", 0.4203, 0.5283, 0.6986], ["O", 0.1333, 0.3387, 0.811], ["Lu", 0.1264, 0.2598, 0.5688], ["O", 0.0908, 0.6818, 0.5877], ["O", 0.1941, 0.4452, 0.5963], ["O", 0.9985, 0.8245, 0.9516], ["Lu", 0.6462, 0.5823, 0.9003], ["Lu", 0.1563, 0.8722, 0.5628], ["O", 0.9756, 0.1548, 0.853], ["Ta", 0.3699, 0.366, 0.9036], ["O", 0.7978, 0.8146, 0.5153], ["Lu", 0.1873, 0.572, 0.5428], ["O", 0.8827, 0.8622, 0.7878], ["O", 0.7582, 0.9101, 0.9603], ["O", 0.0447, 0.1334, 0.6255], ["Lu", 0.8347, 0.2594, 0.7514], ["O", 0.3941, 0.6648, 0.772], ["Lu", 0.3381, 0.408, 0.6457], ["O", 0.2246, 0.9802, 0.9488], ["O", 0.5444, 0.1366, 0.8125], ["O", 0.0105, 0.5908, 0.9433], ["O", 0.8053, 0.7322, 0.6207], ["O", 0.5103, 0.0169, 0.5271], ["O", 0.4113, 0.248, 0.8608], ["O", 0.6386, 0.2869, 0.728], ["Lu", 0.054, 0.5426, 0.7862], ["O", 0.8272, 0.9181, 0.8611], ["O", 0.9811, 0.3731, 0.6039], ["O", 0.9298, 0.9882, 0.7048], ["Lu", 0.5936, 0.0803, 0.5864], ["Ta", 0.9176, 0.5542, 0.8926], ["Lu", 0.4468, 0.5608, 0.825], ["Ta", 0.9564, 0.9987, 0.8176], ["O", 0.5741, 0.2133, 0.6397], ["O", 0.1465, 0.1185, 0.4713], ["O", 0.3928, 0.9367, 0.7987], ["O", 0.0544, 0.5873, 0.8575], ["O", 0.2131, 0.562, 0.6684], ["O", 0.5329, 0.4309, 0.8779], ["O", 0.762, 0.7965, 0.7045], ["Ta", 0.5901, 0.2807, 0.8412], ["O", 0.4569, 0.663, 0.8876], ["O", 0.9583, 0.5755, 0.6564], ["O", 0.406, 0.308, 0.7056], ["O", 0.6385, 0.6401, 0.8305], ["O", 0.5212, 0.7613, 0.6854], ["O", 0.9025, 0.0716, 0.9298], ["Lu", 0.6689, 0.6539, 0.6695], ["O", 0.8612, 0.2177, 0.6833], ["O", 0.0884, 0.9716, 0.7862], ["O", 0.4516, 0.2961, 0.9523], ["O", 0.3039, 0.4918, 0.8652], ["Lu", 0.4877, 0.824, 0.7535], ["Lu", 0.8505, 0.246, 0.9058], ["Ta", 0.6334, 0.3573, 0.614], ["O", 0.233, 0.3179, 0.5145], ["O", 0.1388, 0.69, 0.7531], ["Lu", 0.2083, 0.2949, 0.744], ["O", 0.6229, 0.1192, 0.9785], ["O", 0.195, 0.0597, 0.5706], ["O", 0.1847, 0.6637, 0.9808], ["Lu", 0.2023, 0.6159, 0.9047], ["O", 0.1381, 0.5981, 0.4704], ["O", 0.6086, 0.6848, 0.5166], ["Lu", 0.7517, 0.5063, 0.7938], ["Ta", 0.9722, 0.7389, 0.6291], ["O", 0.5813, 0.6575, 0.6041], ["O", 0.2777, 0.8902, 0.6224], ["O", 0.2691, 0.2357, 0.6229], ["Lu", 0.5203, 0.1447, 0.7008], ["O", 0.4731, 0.8221, 0.9582], ["O", 0.5495, 0.4493, 0.5077], ["O", 0.7028, 0.4708, 0.5745], ["O", 0.7249, 0.3148, 0.8084], ["O", 0.5452, 0.9009, 0.6138], ["Lu", 0.1354, 0.8739, 0.7256], ["O", 0.1086, 0.1456, 0.9856], ["O", 0.8247, 0.3619, 0.4796], ["Ta", 0.211, 0.9548, 0.8905], ["O", 0.2341, 0.7632, 0.5147], ["O", 0.9092, 0.4353, 0.7659], ["O", 0.8514, 0.0846, 0.7824], ["O", 0.6203, 0.6287, 0.9758]]}, "definitions": "The barrier for holes is the channel's valence edge less the insulator's, and that for electrons is the insulator's conduction edge less the channel's. By our own rule, the glass's valence edge passes over one filled level for every 20 anions, which in oxides usually puts it 0.2 to 0.7 eV under the highest, and with nitrogen can put it further. Its conduction edge passes over up to as many empty levels that are spread over fewer than ten atoms.", "run_times": ["r²SCAN and HSE06 on the channel's crystal in our DFT code (8 atoms): 44 s on 16 vCPUs (Intel Xeon).", "melt, quench and vibrations of the glass with PET-MAD, 6 runs (96 atoms): 1,146 to 2,656 s each on 4 vCPUs (AMD EPYC, Intel Xeon).", "r²SCAN relaxation of the glass in our DFT code, 6 runs (96 atoms): 163 to 670 s each on 16 vCPUs (AMD EPYC, Intel Xeon).", "levels of the glass in our DFT code, once with HSE06 and twice with dielectric-dependent PBE0, 6 runs (96 atoms): 315 to 1,113 s each on 16 vCPUs (AMD EPYC, Intel Xeon).", "melt and quench of the insulator on the channel with PET-MAD, 10 runs (224 atoms): 514 to 1,207 s each on 16 vCPUs (AMD EPYC, Intel Xeon).", "r²SCAN relaxation of the stack in our DFT code, 10 runs (224 atoms): 328 to 553 s each on 16 vCPUs (AMD EPYC, Intel Xeon)."]}